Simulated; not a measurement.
{"step": "HF* → F* + H*", "covered_by": "F*, 14 in the cell, or 13.8 a nm²", "face": "RhAl(110)", "about": "Part of a network of reactions for the thermal atomic layer deposition of RhAl on itself. The slab was cut from the crystal at rev-vdW-DF2's lattice (a = 2.990 Å), and is 6.4 Å thick, with its lowest 50% of atoms held and Al and Rh outermost. In rev-vdW-DF2 it had the lowest surface energy of 8 endings of 5 low-index faces that aren't polar, each in its smallest cell, at chemical potentials midway between those of the film's equilibria with its two neighbouring solids. In rev-vdW-DF2's tests of this slab with Cl, CO and an adatom, a finer k-mesh than the energies' moved an energy of adsorption by up to 0.04 eV (2.3%), a wider cell (where the site was the same) by 0.009 eV (0.5%), and more held layers by 0.06 eV (3.7%), where the percentages are of those energies' mean size.", "method": "Plane-wave PAW DFT in our DFT code. rev-vdW-DF2 made the structures and vibrations, from starts that learned potentials proposed, and r²SCAN+rVV10, optB88-vdW and RPBE are single points on those structures. optB88-vdW is close kin to rev-vdW-DF2, so their agreement shows little. RPBE has no dispersion, so it binds large fragments too weakly, to the slab and to each other. A star marks what is adsorbed. Energies are electronic, with no zero-point energy unless they say so. PET-MAD ran with D3 dispersion. The slab is Al32Rh32, with its lowest 32 atoms held, in a cell of 1.01 nm² by 22.5 Å, with a dipole correction. Its k-mesh is 2×2 shifted for structures and 3×3 for energies, which are extrapolated from a Gaussian smearing of 0.2 eV. Each energy had a search for lower electronic states. rev-vdW-DF2's also tested for a magnet, and the other methods have spin only where it found one. In a bond or a structure the slab's atoms are marked (s) and the layer's (l), and z is from the slab's highest atom under the layer alone. Atoms count as bonded within 1.22 times the sum of their covalent radii plus 0.1 Å, and hollows of different stacking aren't told apart. Wavenumbers are with the slab held still, so by the reduced mass the stretch of a bond to one of its atoms is too low, by up to about half where that atom is much the lighter. The layer is held still too, so the stretch of a heavy atom's bond to one of its light atoms can be several times too low. The layer's copies are spectators, and whatever the equation names is added to them. Every structure has that same count, which stay whole on the slab but are arranged anew, and its energy is taken against the layer alone, as its own search arranged it, which needn't be the lowest way. What is added can squeeze the spectators into the rest of a small cell, which can cost more than on a wide face at this coverage. Only a metal atom that is added, bare or in a complex, may bond to spectators, and not if one of its ligands is their like. Any other bond to one counts as another species, and so as another step. Whether such a layer would form, or last at a process's temperature, isn't tested here. Each reactant and product is at its lowest found, in a cell of its own with the whole layer.", "the_layer_alone_in_rev-vdW-DF2": {"copies_by_their_bonds": {"F to 2 Al": 6, "F to 1 Al and 1 Rh": 4, "F to 1 Al": 4}, "it_rebuilds_the_face": "It moves atoms of the slab by up to about 1.7 Å."}, "search": "The learned potential PET-MAD began 18 scans and 40 guesses with the bonds half made, tried tops in 80 further arrangements of the spectators, and refined the lowest.", "known_errors": ["Against 15 barriers of small molecules on Ru, Rh, Ir and NiAl, derived from measurements (three are those of functionals that match molecular beams, one of them RPBE), the mean absolute error was 0.41 eV (46% of the mean size) in rev-vdW-DF2, 0.50 (55%) in r²SCAN+rVV10, 0.35 (39%) in optB88-vdW and 0.16 (18%) in RPBE. On average rev-vdW-DF2 put the 7 from the gas 0.56 eV (77%) too low, the 5 splittings on the surface 0.29 eV (31%) too low and the 3 recombinations 0.28 eV (22%) too high. In rev-vdW-DF2, 29 differences between them of over 0.2 eV (0.87 on average) were 58% off, and 86% had the right sign. So rev-vdW-DF2 missed our pass mark (0.2 eV and 25%, with differences under 50% off and 85% right in sign). RPBE met it. Trends between faces are barely tested. No measured case had a halogen, a precursor or a large ligand, or was on Mo or a silicide.", "That check is of clean faces. Among spectators only two values were checked, water's binding among O on Ru and CO's barrier to burning among O on Rh (with 0.44 of a layer, against the measured 0.5), and the mean absolute error was 0.18 eV (20% of the mean size) in rev-vdW-DF2, 0.33 (37%) in r²SCAN+rVV10, 0.18 (21%) in optB88-vdW and 0.27 (30%) in RPBE. These are too few for a pass.", "A lower arrangement may exist. A fragment that is no step's reactant has seldom had such a start.", "Of 161 random states and tops on covered faces, a search twice as long from another seed found one lower by over 0.1 eV for 29 (18%), by 1.12 eV at most, and only a higher one for 25. It found one for 1 of the 2 that had none.", "In 14 random cases with no spin in the narrower cells, VASP's r²SCAN+rVV10 gave the saddles' heights over their two ends within 0.008 eV of this program's on average (1.0% of their mean size), and 0.04 eV at worst."], "outcome": "Its barrier is unknown, which doesn't show that the step is slow. At the top that was found, a spectator had reacted or been pushed off, or an atom of the slab had left its site. That may mean that the layer leaves it no room or reacts with it, or only that the search failed.", "notes": ["HF* has no energy on this layer, as no calculation of it there had given one."], "doubts": ["Some of these results are doubtful; see the notes after them."], "notes_on_the_results": {"doubts": ["H*, with the layer, moves an atom of the slab by about 1.98 Å, so it doesn't simply lie on the face as that was cut.", "In rev-vdW-DF2 2 of 4 starts of H* didn't stay as they were. The lowest of those moved an atom of the surface by 2.7 Å, 0.91 eV below the given state, which may be short-lived."]}, "run_times": ["a search for a fragment's layers with the learned potential PET-MAD (84 atoms): 1,673 s on 16 vCPUs (AMD EPYC).", "anneals by molecular dynamics, and relaxations with a learned potential, and not DFT (78 atoms): 96 s on one shared H100.", "relaxations with a learned potential, and not DFT (78 atoms): 2 s on one shared H100.", "rev-vdW-DF2 relaxation of a slab in our DFT code, 4 runs (78 atoms): 61 to 146 s each on 16 vCPUs (AMD EPYC).", "rev-vdW-DF2 single point on a slab in our DFT code, with a search for lower electronic states, 3 runs (78 to 80 atoms): 14 to 250 s each on 16 vCPUs (AMD EPYC).", "a search for a fragment's poses with the learned potential PET-MAD (66 atoms): 74 s on 16 vCPUs (AMD EPYC).", "a search for a step's saddles with the learned potential PET-MAD, 2 runs (66 to 80 atoms): 498 to 2,237 s each on 16 vCPUs (AMD EPYC, Intel Xeon).", "a search for a fragment's poses among spectators with the learned potential PET-MAD (80 atoms): 821 s on 16 vCPUs (AMD EPYC).", "rev-vdW-DF2 search for a saddle and its ends in our DFT code, with the learned potential PET-MAD choosing the steps (80 atoms): 895 s on 16 vCPUs (AMD EPYC).", "r²SCAN+rVV10 single point on a slab in our DFT code, with a search for lower electronic states, 2 runs (78 to 80 atoms): 113 to 249 s each on 16 vCPUs (AMD EPYC, Intel Xeon).", "optB88-vdW single point on a slab in our DFT code, with a search for lower electronic states, 2 runs (78 to 80 atoms): 41 to 54 s each on 16 vCPUs (AMD EPYC, Intel Xeon).", "RPBE single point on a slab in our DFT code, with a search for lower electronic states, 2 runs (78 to 80 atoms): 24 to 48 s each on 16 vCPUs (AMD EPYC).", "rev-vdW-DF2 force constants of an adsorbate by finite differences in our DFT code (80 atoms): 103 s on 16 vCPUs (AMD EPYC)."]}